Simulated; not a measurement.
{"formula": "FeV2O6", "space_group": "P2_1/c", "property": "effective masses", "method": {"name": "r²SCAN+U without spin–orbit coupling or phonons, as the bare bands' conductivity masses, averaged over each edge's carriers at 300 K", "program": "The DFT code and BoltzTraP2 26.3.1"}, "notes": ["A carrier's mass is the harmonic mean over directions.", "The distance to the next band is the least at one k-point, among the states within 0.1 eV of the edge.", "The moments are held in their order, which a real crystal may have lost at 300 K. Another order, even of nearly the same energy, can halve or double a heavy mass.", "Values are capped at 50 mₑ. A heavier mass is only rough, and the interpolation's noise can make it far too light.", "These masses can depend strongly on the U, and with the same U two codes differed by a quarter in one of our tests. Real carriers in such a crystal may hop as small polarons, which are left out.", "The remaining notes are on the crystal's structure and ground state.", "In our tests on oxides, the gap in r²SCAN with a U missed measured ones by 0.5 eV on average, and was about as often too wide as too narrow.", "r²SCAN+U can choose the wrong magnetic order, or give one to a crystal that really has none.", "With a U, an order of the d orbitals can distort a crystal far more than it really does."], "caution": "Some of these results are doubtful; see the notes after them.", "values": {"electron_mass_mₑ": 12, "electron_masses_by_direction_mₑ": {"along b": 7.0, "at 6° from c": 15, "at 6° from the normal to the bc plane": 30}, "electron_density_of_states_mass_mₑ": 15, "effective_density_of_conduction_states_at_300_K_per_cm3": 1.4e+21, "distance_to_the_next_conduction_band_of_its_spin_eV": 0.0, "hole_mass_mₑ": 29, "hole_masses_by_direction_mₑ": {"along b": 18, "at 3° from c": 24, "at 3° from the normal to the bc plane": "over 50"}, "hole_density_of_states_mass_mₑ": 14, "effective_density_of_valence_states_at_300_K_per_cm3": 1.3e+21, "distance_to_the_next_valence_band_of_its_spin_eV": 0.0}, "structure": {"cell": {"a": 4.836, "b": 13.451, "c": 5.494, "beta": 91.09}, "sites": [["Fe", "4e", 0.2428, 0.0008, 0.3136], ["V", "4e", 0.2361, 0.6629, 0.3317], ["V", "4e", 0.2731, 0.1642, 0.8213], ["O", "4e", 0.0572, 0.5954, 0.6022], ["O", "4e", 0.0913, 0.2496, 0.6419], ["O", "4e", 0.0985, 0.5796, 0.1215], ["O", "4e", 0.4087, 0.0808, 0.6209], ["O", "4e", 0.4175, 0.7403, 0.619], ["O", "4e", 0.4231, 0.0943, 0.1109]], "relaxed_in": "r²SCAN+U (U = 2.5 eV on Fe and 1 eV on V)", "starting_structure": "a guess, made by putting other elements into a known structure and scaling its cell"}, "ground_state": {"method": "r²SCAN+U", "program": "dft", "energy_above_hull_meV_per_atom": 25, "magnetic_order": "antiferromagnetic"}, "notes_on_the_results": {"notes": ["Holes: 18.3 mₑ along b, 23.5 at 3° from c and 120 at 3° from the normal to the bc plane, with a harmonic mean of 28.6. Their density-of-states mass, with all bands and valleys, is 13.8 mₑ. At the edge's own wavevector, the next band of its spin lies 0.08 eV lower. Among the states within 0.1 eV of the edge, that vertical distance falls to zero.", "HSE06 puts a band edge in another valley, so the masses may differ from these.", "The gap of these bands, 1.04 eV, is well under HSE06's, 2.24, but HSE06 can overstate the gaps of such compounds, so either may be the nearer.", "The magnetic cell is twice as large as the crystal's primitive cell. That folds the bands, so the next band can be the same one, brought from another wavevector.", "A check of the slopes at some points suggests that the interpolation makes the electrons about 11% too heavy.", "The remaining notes are on the crystal's structure and ground state.", "The crystal's relaxation began in space group Pbcn with 36 atoms in the primitive cell, and didn't keep that symmetry.", "Another structure of this formula, one from the Materials Project in space group C2/c, lies 10 meV per atom below the crystal."], "on_the_method": {"known_error": "We have no test on magnets or on bands as narrow as its electrons' and holes', whose masses depend strongly on the functional and the U, and whose real carriers often hop as small polarons."}}, "run_times": {"this_property": ["r²SCAN+U single point with band energies, 8 runs (72 atoms, 60 k-points, spin-polarised): from 1.7 min (bands at 2 k-points) to 10 min (bands at 160 k-points) on 16 vCPUs, summing to 48 min.", "BoltzTraP2, band interpolation and Boltzmann transport (72 atoms, 44 bands, 294 irreducible k-points): 7 s on 4 vCPUs (AMD EPYC).", "Together these used 13 vCPU-hours."]}}